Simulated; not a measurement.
{"material": "amorphous SiO₂/largely crystalline HfO₂ with an oxide layer of 75% Sr and 25% Pr", "family": "dipole layers between amorphous silica and largely crystalline hafnia", "design": {"dopant": "Sr", "codopant": "Pr", "share": 25}, "added_cations_1e14_per_cm2": {"Pr": 1.81, "Sr": 5.44}, "method": "Learned potentials made this structure. NEP89 quenched the two films, and PET-MAD relaxed them, and then, with every mass set to 25 u, melted the middle of the stack at 5000 K, held it at 3200 K for 4.5 ps, cooled it to 1400 K in 9 ps and then to 100 K, and relaxed it. r²SCAN in our DFT code at 500 eV (PAW, Γ point, dipole correction) then relaxed it for up to 12 steps, towards 0.12 eV/Å. Atoms tagged 0 stayed where the potentials put them, and those tagged 2 moved as one body. The undoped stacks' and crystalline oxides' values were calculated beforehand in our DFT code, with the same PAW files. A threshold shift is the vacuum step of a blank, which is the same stack with a layer of HfO₂, less this stack's. The learned potential is poor for open 4f shells, so it melted La in place of Pr, and only the DFT relaxation tells the two apart. There Pr is trivalent, with its 4f electrons held in the core, so their levels are left out of the gap.", "check_against_measurements": "This method missed its check: for six elements, differences between mean shifts were 0.32 V off, where 0.25 was allowed and predicting no change gives 0.44. That supports a large change's direction, and not its size. The other quantities are unchecked. No measured shift was compared for Pr. Measured with Sr alone, in other stacks: the most negative of five caps of unknown dose (Kirsch et al., Applied Physics Letters, 2008), whose shifts were 0.25 to 0.6 V in size (Sivasubramani et al., VLSI Symposium 2007).", "limits": "There is no silicon channel, gate metal or fixed charge, and the layer was put at the interface by hand. The potentials have no explicit long-range electrostatics. PET-MAD's energies favour large dipoles more than r²SCAN's do, so it probably exaggerates differences between layers. The slab's free faces can set its gap. The melt's height is fixed by an assumed volume for each oxide, which the added thickness mostly repeats.", "note": "This is one small glass. Its step scatters from glass to glass by 0.6 to 1.2 V, depending on the layer, so only the mean of many is a prediction. A state's shares are as our DFT code divides it among the atoms, and another division would give other shares.", "caution": "Some of these results are doubtful; see the notes after them.", "zero_of_the_shifts": "The blank only adds HfO₂ to HfO₂, which should shift nothing, yet its vacuum step lies 0.26 ± 0.05 V from that of the stack with no layer, for an unknown cause. So the zero of these shifts is unsure by about that much, and those from the blank were mostly more negative than the measured ones.", "threshold_shift_of_all_cells_V": {"mean": -0.888, "standard_error": 0.077, "cells": 127, "mean_from_the_stack_with_no_layer": -0.621}, "r2SCAN": {"vacuum_step_hafnia_less_silica_eV": -0.294, "slab_gap_eV": 4.095, "highest_filled_state_shares": {"O": 0.95, "Si": 0.0, "Hf": 0.05, "Sr": 0.0, "Pr": 0.0}, "lowest_empty_state_shares": {"O": 0.66, "Si": 0.18, "Hf": 0.03, "Sr": 0.11, "Pr": 0.02}, "threshold_shift_V": -1.095, "largest_force_left_eV_per_angstrom": 0.106, "dopants": {"Pr": {"effective_coordination_number": 6.29, "oxygen_bond_angstrom": 2.43, "share_of_its_oxygens_on_Si": 0.42, "share_of_its_oxygens_on_Hf": 0.75}, "Sr": {"effective_coordination_number": 4.87, "oxygen_bond_angstrom": 2.535, "share_of_its_oxygens_on_Si": 0.77, "share_of_its_oxygens_on_Hf": 0.27}}, "Si_O_Si_bridges": 41, "oxygens_on_one_Si": 14, "O_O_bonds": 0}, "structure_from_the_learned_potentials": {"cell_angstrom": [10.5, 10.5, 29.0], "elements": "O O O Si O O Si Si O O O O O O Si O O Si Si O O O Si O O Si Si Si Si O O O Si Si O O O O O O O O O Si O Si O O O O O O Si Si Si O Si O Si O Si O O Si O Si Si O O O O O O O Hf O O O Hf O O O Hf O O O O Hf Hf Hf O Hf Hf Hf O Hf Hf O Hf O Hf Hf O O O Hf Hf O O O O O Hf O O O Hf O O O Hf Hf O Hf O Hf Hf O O O O O O O O O Hf O O O O O O O O Sr O Sr O O Sr O O Sr Sr Pr O O Sr O Pr", "tags": "00101011101100111000011000001111010101111000110011001100011111110000110021212221121112122211212111211121221221111212221222212111111222112222121211111111111111111", "positions_angstrom": [[1.993, 1.491, 8.766], [4.124, 2.274, 7.369], [1.397, 7.735, 12.765], [9.264, 4.665, 5.845], [8.464, 9.288, 10.214], [5.684, 2.677, 5.338], [4.712, 9.557, 9.382], [5.379, 1.241, 11.406], [8.627, 1.334, 10.099], [8.797, 4.752, 7.399], [9.351, 7.935, 12.484], [1.028, 5.58, 9.283], [2.145, 7.383, 7.829], [10.11, 0.345, 8.521], [5.249, 3.96, 9.922], [1.35, 0.302, 11.93], [3.755, 1.244, 11.737], [0.971, 0.713, 7.759], [4.201, 2.12, 5.763], [4.209, 0.537, 5.401], [8.827, 8.846, 5.854], [6.397, 4.509, 8.883], [8.67, 10.435, 9.148], [0.707, 1.694, 6.476], [6.186, 9.282, 5.834], [2.077, 8.446, 6.596], [9.853, 7.606, 6.164], [4.667, 9.713, 6.222], [8.132, 7.381, 13.6], [3.757, 6.668, 12.603], [5.844, 2.722, 10.791], [3.745, 3.566, 9.46], [0.854, 7.152, 8.794], [7.302, 2.187, 16.456], [7.365, 2.613, 7.468], [2.348, 4.674, 11.529], [4.688, 10.034, 7.81], [5.303, 8.121, 9.586], [10.488, 5.749, 11.639], [0.558, 7.896, 10.234], [6.231, 1.028, 12.731], [10.065, 7.369, 7.791], [2.804, 2.816, 5.19], [7.881, 3.848, 8.386], [3.202, 9.745, 10.073], [9.333, 2.682, 10.739], [1.689, 9.894, 7.201], [1.978, 3.761, 7.467], [0.411, 3.261, 10.621], [5.007, 5.14, 11.014], [3.549, 8.567, 5.921], [7.71, 10.076, 7.858], [2.931, 7.903, 13.248], [0.944, 4.816, 10.699], [2.926, 2.761, 8.336], [8.186, 3.61, 5.172], [1.425, 3.113, 6.082], [5.616, 0.194, 10.199], [2.816, 10.354, 11.532], [9.039, 2.588, 12.292], [3.811, 5.132, 12.168], [7.382, 0.671, 15.926], [8.695, 6.828, 15.012], [0.194, 7.38, 11.77], [9.304, 6.249, 5.428], [7.235, 2.443, 5.846], [7.643, 9.903, 6.247], [7.726, 0.898, 5.556], [8.604, 3.828, 9.819], [4.146, 4.031, 13.28], [0.268, 4.088, 5.511], [0.856, 7.983, 5.613], [8.366, 4.899, 23.776], [9.85, 8.265, 20.133], [1.822, 3.146, 23.4], [8.661, 9.981, 18.6], [8.364, 1.399, 23.772], [0.351, 10.147, 22.014], [9.737, 8.396, 22.301], [4.311, 1.61, 20.21], [3.153, 7.917, 14.819], [0.349, 3.148, 22.013], [3.662, 6.841, 16.485], [7.442, 8.825, 13.932], [9.422, 4.906, 20.21], [3.074, 10.154, 21.817], [4.221, 8.438, 20.189], [1.823, 10.147, 23.402], [1.823, 6.645, 23.396], [7.074, 6.646, 23.404], [8.486, 2.77, 17.466], [2.468, 3.29, 19.778], [4.489, 8.399, 22.298], [5.684, 8.038, 18.616], [3.117, 8.399, 23.768], [7.324, 10.32, 19.93], [8.599, 6.793, 19.619], [6.993, 1.867, 19.808], [7.07, 3.146, 23.4], [1.837, 9.04, 19.586], [3.5, 10.372, 19.472], [1.801, 1.503, 17.259], [0.674, 1.398, 23.828], [4.242, 6.608, 18.51], [3.117, 4.896, 23.766], [9.737, 1.397, 22.301], [0.119, 10.213, 19.344], [5.926, 8.4, 23.828], [5.599, 3.146, 22.01], [7.085, 8.245, 20.15], [9.625, 1.366, 20.188], [0.381, 0.099, 17.399], [8.603, 3.142, 19.5], [3.075, 6.648, 21.812], [5.111, 8.335, 16.708], [5.601, 6.648, 22.014], [4.484, 1.396, 22.3], [0.676, 4.9, 23.826], [2.395, 5.127, 16.183], [8.325, 10.147, 21.817], [7.072, 10.147, 23.4], [9.735, 4.897, 22.301], [8.367, 8.397, 23.774], [5.458, 3.1, 19.178], [0.676, 8.394, 23.827], [2.645, 7.148, 19.653], [0.992, 5.265, 17.686], [3.507, 3.027, 18.104], [0.914, 3.261, 18.158], [3.282, 0.226, 17.548], [7.027, 4.43, 19.072], [8.323, 6.647, 21.818], [0.351, 6.646, 22.006], [5.925, 4.897, 23.825], [5.613, 10.075, 18.896], [1.785, 1.207, 19.536], [4.488, 4.897, 22.296], [5.923, 1.396, 23.827], [3.07, 3.142, 21.813], [3.116, 1.398, 23.776], [4.273, 4.433, 20.17], [8.321, 3.15, 21.816], [9.645, 5.959, 17.821], [5.603, 10.148, 22.008], [1.903, 7.114, 17.731], [5.42, 9.875, 14.854], [7.315, 6.294, 12.739], [8.772, 9.175, 16.377], [5.866, 2.515, 17.232], [1.761, 5.248, 19.594], [6.954, 3.794, 12.943], [7.187, 3.303, 15.238], [7.428, 7.213, 17.938], [8.479, 10.496, 12.377], [7.169, 7.178, 10.377], [7.589, 5.35, 16.547], [3.496, 9.33, 12.676], [2.218, 2.1, 15.401], [1.784, 2.421, 12.994], [5.166, 5.561, 16.056], [4.135, 3.546, 15.75]]}, "structure_after_r2SCAN": {"cell_angstrom": [10.5, 10.5, 29.0], "elements": "O O O Si O O Si Si O O O O O O Si O O Si Si O O O Si O O Si Si Si Si O O O Si Si O O O O O O O O O Si O Si O O O O O O Si Si Si O Si O Si O Si O O Si O Si Si O O O O O O O Hf O O O Hf O O O Hf O O O O Hf Hf Hf O Hf Hf Hf O Hf Hf O Hf O Hf Hf O O O Hf Hf O O O O O Hf O O O Hf O O O Hf Hf O Hf O Hf Hf O O O O O O O O O Hf O O O O O O O O Sr O Sr O O Sr O O Sr Sr Pr O O Sr O Pr", "tags": "00101011101100111000011000001111010101111000110011001100011111110000110021212221121112122211212111211121221221111212221222212111111222112222121211111111111111111", "positions_angstrom": [[1.993, 1.491, 8.766], [4.124, 2.274, 7.369], [1.466, 7.74, 12.76], [9.264, 4.665, 5.845], [8.446, 9.334, 10.232], [5.684, 2.677, 5.338], [4.69, 9.534, 9.368], [5.368, 1.265, 11.332], [8.635, 1.379, 10.06], [8.797, 4.752, 7.399], [9.421, 8.023, 12.414], [0.999, 5.58, 9.242], [2.145, 7.383, 7.829], [10.11, 0.345, 8.521], [5.256, 3.979, 9.836], [1.343, 0.345, 11.849], [3.738, 1.294, 11.59], [0.971, 0.713, 7.759], [4.201, 2.12, 5.763], [4.209, 0.537, 5.401], [8.827, 8.846, 5.854], [6.405, 4.537, 8.806], [8.667, 10.46, 9.156], [0.707, 1.694, 6.476], [6.186, 9.282, 5.834], [2.077, 8.446, 6.596], [9.853, 7.606, 6.164], [4.667, 9.713, 6.222], [8.157, 7.399, 13.411], [3.833, 6.719, 12.495], [5.857, 2.712, 10.65], [3.738, 3.598, 9.428], [0.854, 7.152, 8.794], [7.695, 2.156, 16.057], [7.365, 2.613, 7.468], [2.386, 4.732, 11.466], [4.688, 10.034, 7.81], [5.233, 8.075, 9.517], [10.527, 5.784, 11.628], [0.611, 7.917, 10.216], [6.19, 1.118, 12.683], [10.065, 7.369, 7.791], [2.804, 2.816, 5.19], [7.881, 3.848, 8.386], [3.17, 9.753, 9.992], [9.379, 2.696, 10.706], [1.689, 9.894, 7.201], [1.978, 3.761, 7.467], [0.442, 3.299, 10.56], [5.046, 5.186, 10.892], [3.549, 8.567, 5.921], [7.71, 10.076, 7.858], [3.025, 7.958, 13.16], [0.963, 4.852, 10.676], [2.926, 2.761, 8.336], [8.186, 3.61, 5.172], [1.425, 3.113, 6.082], [5.62, 0.14, 10.196], [2.801, 10.395, 11.44], [9.117, 2.613, 12.259], [3.871, 5.186, 12.058], [7.859, 0.67, 15.472], [8.818, 6.768, 14.74], [0.256, 7.417, 11.758], [9.304, 6.249, 5.428], [7.235, 2.443, 5.846], [7.643, 9.903, 6.247], [7.726, 0.898, 5.556], [8.592, 3.85, 9.827], [4.273, 4.064, 13.117], [0.268, 4.088, 5.511], [0.856, 7.983, 5.613], [8.836, 4.882, 23.405], [10.313, 8.217, 19.756], [2.292, 3.129, 23.029], [9.081, 9.962, 18.278], [8.834, 1.382, 23.401], [0.82, 10.13, 21.644], [10.207, 8.379, 21.93], [4.789, 1.562, 19.845], [3.36, 7.992, 14.71], [0.818, 3.131, 21.642], [4.041, 6.77, 16.211], [7.424, 8.792, 13.806], [9.874, 4.876, 19.839], [3.543, 10.137, 21.446], [4.646, 8.419, 19.84], [2.292, 10.13, 23.031], [2.293, 6.628, 23.025], [7.543, 6.629, 23.033], [8.882, 2.796, 17.028], [2.907, 3.272, 19.44], [4.958, 8.382, 21.928], [6.095, 7.966, 18.312], [3.587, 8.382, 23.397], [7.729, 10.283, 19.593], [9.037, 6.762, 19.266], [7.478, 1.841, 19.443], [7.539, 3.129, 23.03], [2.284, 9.034, 19.214], [3.949, 10.338, 19.098], [2.224, 1.474, 16.949], [1.144, 1.381, 23.457], [4.632, 6.551, 18.217], [3.587, 4.879, 23.396], [10.206, 1.38, 21.93], [0.554, 10.183, 18.996], [6.395, 8.384, 23.458], [6.068, 3.129, 21.64], [7.518, 8.219, 19.827], [10.119, 1.381, 19.814], [0.816, 0.076, 17.071], [9.089, 3.108, 19.108], [3.545, 6.631, 21.442], [5.473, 8.26, 16.438], [6.071, 6.632, 21.643], [4.954, 1.379, 21.93], [1.146, 4.883, 23.455], [2.779, 5.066, 15.873], [8.794, 10.13, 21.446], [7.542, 10.13, 23.03], [10.204, 4.88, 21.93], [8.837, 8.38, 23.403], [5.911, 3.045, 18.827], [1.146, 8.377, 23.456], [3.044, 7.121, 19.337], [1.39, 5.22, 17.376], [3.923, 2.996, 17.756], [1.294, 3.218, 17.862], [3.742, 0.197, 17.156], [7.473, 4.386, 18.69], [8.793, 6.63, 21.447], [0.821, 6.629, 21.636], [6.394, 4.88, 23.454], [6.058, 10.017, 18.513], [2.263, 1.172, 19.171], [4.958, 4.88, 21.926], [6.392, 1.379, 23.456], [3.54, 3.126, 21.443], [3.585, 1.382, 23.406], [4.736, 4.386, 19.802], [8.79, 3.134, 21.446], [10.039, 5.91, 17.452], [6.073, 10.131, 21.637], [2.288, 7.059, 17.435], [5.455, 10.016, 14.883], [7.385, 6.346, 12.474], [9.016, 9.053, 16.076], [6.265, 2.353, 16.889], [2.192, 5.206, 19.275], [7.047, 3.929, 12.692], [7.42, 3.3, 14.897], [7.834, 7.183, 17.613], [8.451, 10.586, 12.464], [7.19, 7.236, 10.21], [7.954, 5.245, 16.296], [3.518, 9.386, 12.555], [2.646, 2.039, 15.098], [1.854, 2.47, 12.888], [5.565, 5.51, 15.781], [4.555, 3.486, 15.459]]}, "notes_on_the_results": {"known_limit": "Where our DFT code holds a lanthanide's 4f shell in the core, it uses pslibrary's PAW files with an added f projector. That projector was set by agreement with VASP, so a repeat in VASP isn't wholly independent. "}, "run_times": ["melt and quench of 2 cells with the learned potential PET-MAD, 64 runs (161 atoms): 2,069 to 5,123 s each on 4 vCPUs (AMD EPYC, Intel Xeon).", "r²SCAN relaxation in our DFT code, 127 runs (161 atoms): 134 to 1,292 s each on 16 vCPUs (AMD EPYC, Intel Xeon).", "HSE06 single point in our DFT code, 4 runs (161 atoms): 418 to 782 s each on 16 vCPUs (AMD EPYC, Intel Xeon)."]}